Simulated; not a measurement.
{"formula": "Rb2CoAuO4", "space_group": "Amm2", "property": "magnetic ordering temperature, exchange couplings and magnons", "method": {"name": "r²SCAN+U (U = 2.3 eV on Co) fit to collinear orders' energies, with a classical Monte Carlo", "program": "The DFT code and UppASD 6.0.2", "known_error": "On oxides and fluorides with a U it was mostly too low, and came within a quarter of the measured ordering temperature for 7 of 9 in our first test but only 1 of 11 in a second, where it gave 0.1 to 2 times the measured one, and it was far too high for a ferromagnetic iodide."}, "notes": ["The couplings are from the energies of collinear orders, with the relaxed crystal held. 18 runs were made, in cells of up to 32 atoms. The k-meshes have 16 to 45 points.", "The Curie–Weiss temperature is much rougher than an ordering temperature, and can have the wrong sign where couplings compete.", "A coupling's neighbours are the number of such pairs that an atom of its first site has, on average.", "With the same couplings, quantum spins S would have mean-field and Curie–Weiss temperatures (S + 1)/S times as large as these classical ones.", "With a U the couplings and magnons may still be too strong. Classical spins order too low, which can hide that in the temperature.", "The values leave out spin–orbit coupling.", "The remaining notes are on the crystal's structure and ground state.", "In our tests on oxides, the gap in r²SCAN with a U missed measured ones by 0.5 eV on average, and was about as often too wide as too narrow.", "r²SCAN+U can choose the wrong magnetic order, or give one to a crystal that really has none."], "caution": "Some of these results are doubtful; see the notes after them.", "structure": {"cell": {"a": 5.769, "b": 4.718, "c": 12.159}, "sites": [["Rb", "2a", 0, 0, 0], ["Rb", "2b", 0.5, 0, 0.3963], ["Co", "2a", 0, 0, 0.6992], ["Au", "2b", 0.5, 0, 0.6947], ["O", "4c", 0.2264, 0, 0.5934], ["O", "4c", 0.2352, 0, 0.8008]], "relaxed_in": "r²SCAN+U (U = 2.3 eV on Co)", "starting_structure": "a calculated one from the Open Quantum Materials Database"}, "values": {"neel_temperature_K": 1.8, "mean_field_temperature_K": 6.8, "curie_weiss_temperature_K": -6.9, "model_keeps_the_order": true, "magnon_bandwidth_meV": 1.8, "fastest_magnon_speed_km_per_s": 1.5, "mean_spins_with_what_they_induce_μB": {"Co": 2.0}, "chief_couplings": [{"pair": "Co–Co", "distance_Å": 4.72, "neighbours": 2, "spins": "opposed", "J_meV": -0.09}, {"pair": "Co–Co", "distance_Å": 5.77, "neighbours": 2, "spins": "opposed", "J_meV": -0.8}, {"pair": "Co–Co", "distance_Å": 6.52, "neighbours": 4, "spins": "half opposed", "J_meV": 0.0}, {"pair": "Co–Co", "distance_Å": 7.45, "neighbours": 4, "spins": "parallel", "J_meV": -0.01}, {"pair": "Co–Co", "distance_Å": 8.71, "neighbours": 8, "spins": "half opposed", "J_meV": 0.0}]}, "ground_state": {"method": "r²SCAN+U", "program": "dft", "energy_above_hull_meV_per_atom": 0, "magnetic_order": "antiferromagnetic"}, "notes_on_the_results": {"notes": ["They are fitted to E = −Σ J e·e over pairs of unit vectors, so a positive J favours parallel spins. There are 6 couplings, out to 9.3 Å, which take in those of longer bonds. Of the couplings, 1 is too small to tell from none, and taken as none. The fit misses the energies by 0.00 meV per spin, where those energies span 1.8 meV per spin.", "All of one atom's couplings add up to: Co +1.76 meV. In such a sum each counts as positive where it favours this order. In the model, parallel spins lie 1.8 meV per spin above this order, with the structure held.", "In the model this order is stable against every small turn, so no spiral, canting or other order lies lower.", "In one direction its order has next to no stiffness, since its layers or chains are hardly coupled or since couplings cancel, and a lone layer or chain of such spins never quite orders. So the Monte Carlo's figure is only an estimate: the temperature at which the order spreads across the finite sample that was simulated, or across one of its layers. Whether and where the real crystal orders would depend on its anisotropy and on quantum fluctuations, which are left out.", "The magnons are from linear spin-wave theory without anisotropy. The long waves' speed in the slowest direction couldn't be settled."]}, "run_times": {"this_property": ["r²SCAN+U single point, 10 runs (16 atoms, spin-polarised): from 47 s (30 k-points) to 67 s (36 k-points) on 4 vCPUs (Intel Xeon), summing to 9.9 min.", "r²SCAN+U single point, 8 runs (32 atoms, spin-polarised): from 17 s (16 k-points) to 41 s (18 k-points) on 16 vCPUs (Intel Xeon), summing to 4.1 min.", "UppASD, classical Heisenberg Monte Carlo temperature scan with the model's ground state and spin waves (2 spins and 20 couplings per cell, supercells of some thousands of spins): 22 s on 16 vCPUs (AMD EPYC).", "Together these used 1.8 vCPU-hours."]}}